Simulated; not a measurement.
{"formula": "Al2O3", "crystal": "Al2O3", "space_group": "R-3c", "property": "how much a point defect lowers the lattice thermal conductivity", "of": {"defect": "Fe on Al's site", "site": "12c (0, 0, 0.1482)", "charge": 2, "unpaired_electrons": 3, "guest's_distance_from_that_site_in_r²SCAN_Å": 0.07, "masses_amu": {"Fe": 55.8, "Al": 27.0}, "1e20_per_cm3_as_percent_of_the_atoms": 0.085}, "series": ["Defects on Al's site in Al2O3, at a charge of +2, as scatterers of heat", "Fe on Al's site in Al2O3, at each charge, as a scatterer of heat", "Fe on Al's site in different crystals, at a charge of +2, as a scatterer of heat"], "method": {"programs": "VASP 6.6.1 for the forces, phono3py 4.13 for three-phonon scattering and the Boltzmann equation, FourPhonon 1.3 for four-phonon scattering, and our own scripts for the sum over the three lowest branches, isotope scattering (by Tamura's formula), relaxations, force constants and T-matrix", "steps": ["The defect's spin and starting structure were taken from a separate search of ours in VASP, among several structures. By that search's energies in r²SCAN, set against HSE06's band edges, this is its stable charge for Fermi levels from 0 to 1.19 eV above the valence-band top, in a gap of 8.11 eV.", "It was relaxed in r²SCAN in supercells of 80 and 160 sites, and from r²SCAN's structure in HSE06 and in PBEsol in 80, each at that method's own lattice constants, in a uniform background charge, with its spin held. Its distances and stretching constants are given for the large supercell in r²SCAN, and for the small one in the other two. ", "In each of those, force constants were calculated for the guest and its first neighbours, and for any far-moved or spin-bearing atoms and their neighbours, by moves of ±0.02 Å, with symmetry used for equivalent atoms. In r²SCAN's small supercell that was done for the nearest 11 atoms, out to about the second neighbours, and every method takes the outer ones' part from there. HSE06 and PBEsol take the change from the small supercell to the large one from r²SCAN. Further out, to about 8 Å, the change in the force constants comes from the defect's strain and the pure crystal's third-order constants.", "Each phonon's rate of scattering is the T-matrix's, which holds to all orders for one defect in an endless crystal (after Mingo and others, 2010). It's averaged over the defect's orientations, multiplied by the concentration, and added to the phonon's other rates. A rate that is given for a frequency is a weighted mean over the phonons within about 12% of it, each scaled to it as the fourth power (or within about 20% and as the square, for the pure crystal's). So near a sharp resonance it can be far from the rate at that very frequency. Mass and bonds interfere, so their separate parts don't add up to the whole. A resonance here is a frequency at which one scattering channel's phase shift rises through an odd multiple of π/2, where that channel scatters as strongly as it can. It may be sharp or very broad, and is counted only if the shift goes on by at least 0.1π before it falls back. The shifts are found with the crystal's spectrum smoothed over about 0.2% of its highest frequency, so a resonance that needs a sharper feature of that spectrum, such as a flat band's edge, isn't counted. In 200 tests on coarser grids of frequencies and wavevectors, 96% gave the same result within 3%. In the others the lowest resonance moved by up to 60%, or was found on only one grid.", "The pure crystal was relaxed in each method, at 0 K and with no thermal expansion. HSE06's was relaxed in r²SCAN with the hybrid's change in the forces and stress added, as found in a supercell of 80 atoms.", "Its harmonic force constants come from moving each atom by ±0.02 Å, in r²SCAN in a supercell of 160 atoms. HSE06's and PBEsol's are those, plus the method's own difference from r²SCAN in 80 atoms. Each supercell has one k-point, away from Γ, and a cutoff of 420 eV. The dipoles' long-range part has VASP's Born charges in PBEsol, and the electronic permittivity in r²SCAN from our DFT code. It's multiplied by 1.01 in HSE06 and 0.92 in PBEsol, as fitted to their distant force constants.", "Its third- and fourth-order constants were fitted to the forces in small, randomly shaken supercells, in r²SCAN and in PBEsol. HSE06 has no fit of its own. It takes r²SCAN's, with the third order multiplied by 0.99, the ratio of the two methods' cubic forces in one shaken supercell.", "The conductivity is the lattice's alone, with three-phonon, four-phonon and natural isotope scattering, and is a mean over directions unless one is named. Relaxation times were summed over a mesh of 2,535 wavevectors, except in the three lowest branches, which our own script summed over 6,000 distinct ones that crowd towards Γ. There the three- and four-phonon rates are interpolated, with the three-phonon ones near Γ calculated on meshes two and four times as fine. For longer waves than were calculated, both are taken to fall as the square of the frequency. What the full solution of the Boltzmann equation adds to the relaxation times' result was taken from a mesh of 441 wavevectors, and the tunnelling between branches was added."], "known_error": "This method missed our pass mark against measurements at 300 K. For 11 impurities that give few free carriers, r²SCAN's added thermal resistivity is typically off by a factor of 1.6, either way, where the mark was 1.5. The worst three are off by 2.5 to 3, and the conductivity itself typically by 22%. Of 21 pairs of their samples that differ clearly, 15 are in the right order. A twelfth impurity gave no result. No oxide is in that check. It's much worse for dopants that give free carriers. For five in Si, 3C-SiC and GaN, the measured added resistivity is typically four times r²SCAN's, and can be far more, probably because the carriers' own scattering is left out. So these values aren't those of a crystal with that many free carriers. The change in the force constants is cut off beyond the nearest atoms, in every method alike. Against r²SCAN's own forces for a frozen sound wave, on ten dopants, that put the bonds' part of the scattering off by about 10% in the middle of the acoustic band, and by a typical factor of 1.5 (2.7 at worst) at the lowest frequencies tested, either way. Against published calculations of 12 defects, r²SCAN's added resistivity is within 40% for nine. For three shallow dopants it's about two to four times smaller than theirs, which we haven't explained."}, "results": {"r²SCAN": {"mean_conductivity_at_300_K_without_free_carriers_W_per_m_K": {"pure": 38.8, "1e17 per cm³": 38.8, "1e18 per cm³": 38.8, "1e19 per cm³": 38.1, "1e20 per cm³": 33.1, "1e21 per cm³": 20.2}, "defects_per_cm3_that_lower_it_by": {"a tenth": 6.1e+19, "half": "over 1e21"}, "with_1e20_defects_per_cm3": {"fall_at_300_K_percent": 15, "added_thermal_resistivity_at_300_K_m_K_per_kW": 4.5, "conductivity_at_300_K_with_part_of_the_scattering_W_per_m_K": {"the change of mass alone": 35.8, "the change of the bonds alone": 35.0}, "other_conductivities_W_per_m_K": {"across c, at 300 K": {"pure": 38.9, "with_defects": 33.2}, "along c, at 300 K": {"pure": 38.7, "with_defects": 32.9}, "at 200 K": {"pure": 76.0, "with_defects": 58.6}, "at 400 K": {"pure": 26.5, "with_defects": 23.7}, "at 600 K": {"pure": 16.7, "with_defects": 15.7}, "with boundaries that limit free paths to 20 nm, at 300 K": {"pure": 13.3, "with_defects": 11.5}, "with boundaries that limit free paths to 100 nm, at 300 K": {"pure": 22.5, "with_defects": 18.6}, "with boundaries that limit free paths to 1000 nm, at 300 K": {"pure": 32.2, "with_defects": 26.8}}, "below_which_half_of_the_heat_is_carried_by_relaxation_times_at_300_K": {"frequency_THz": {"pure": 5.1}, "free_path_nm": {"pure": 53}}, "mean_scattering_rates_of_phonons_at_300_K_per_ns": {"2 THz": {"by_the_defects": 0.4, "by_their_mass_alone": 0.09, "by_their_bonds_alone": 0.29, "in_the_pure_crystal": 33}, "3 THz": {"by_the_defects": 2.3, "by_their_mass_alone": 0.55, "by_their_bonds_alone": 1.5, "in_the_pure_crystal": 75}, "4 THz": {"by_the_defects": 9.2, "by_their_mass_alone": 2.4, "by_their_bonds_alone": 5.2, "in_the_pure_crystal": 130}, "6 THz": {"by_the_defects": 110, "by_their_mass_alone": 39, "by_their_bonds_alone": 46, "in_the_pure_crystal": 260}, "8 THz": {"by_the_defects": 120, "by_their_mass_alone": 73, "by_their_bonds_alone": 88, "in_the_pure_crystal": 360}, "12 THz": {"by_the_defects": 130, "by_their_mass_alone": 34, "by_their_bonds_alone": 120, "in_the_pure_crystal": 350}}}, "lowest_resonance": {"frequency_THz": 10}, "the_guest's_neighbours": [{"to": "3 O", "distance_Å": 1.81, "stretching_constant_eV_per_Å2": 11.2}, {"to": "3 O", "distance_Å": 1.92, "stretching_constant_eV_per_Å2": 5.7}], "Al's_neighbours_in_the_pure_crystal": [{"to": "3 O", "distance_Å": 1.85, "stretching_constant_eV_per_Å2": 6.7}, {"to": "3 O", "distance_Å": 1.97, "stretching_constant_eV_per_Å2": 1.5}], "principal_stiffnesses_against_moving_that_atom_alone_eV_per_Å2": {"Fe": [32.5, 35.5, 35.5], "Al in the pure crystal": [20.3, 23.0, 23.0]}}, "HSE06": {"mean_conductivity_at_300_K_without_free_carriers_W_per_m_K": {"pure": 36.7, "1e17 per cm³": 36.7, "1e18 per cm³": 36.6, "1e19 per cm³": 36.0, "1e20 per cm³": 31.4, "1e21 per cm³": 19.2}, "defects_per_cm3_that_lower_it_by": {"a tenth": 6.3e+19, "half": "over 1e21"}, "with_1e20_defects_per_cm3": {"fall_at_300_K_percent": 14, "added_thermal_resistivity_at_300_K_m_K_per_kW": 4.6, "conductivity_at_300_K_with_part_of_the_scattering_W_per_m_K": {"the change of mass alone": 34.0, "the change of the bonds alone": 33.0}, "other_conductivities_W_per_m_K": {"across c, at 300 K": {"pure": 36.7, "with_defects": 31.4}, "along c, at 300 K": {"pure": 36.6, "with_defects": 31.3}, "at 200 K": {"pure": 71.3, "with_defects": 55.3}, "at 400 K": {"pure": 25.2, "with_defects": 22.6}, "at 600 K": {"pure": 15.9, "with_defects": 14.9}, "with boundaries that limit free paths to 20 nm, at 300 K": {"pure": 12.9, "with_defects": 11.1}, "with boundaries that limit free paths to 100 nm, at 300 K": {"pure": 21.5, "with_defects": 17.9}, "with boundaries that limit free paths to 1000 nm, at 300 K": {"pure": 30.5, "with_defects": 25.5}}, "below_which_half_of_the_heat_is_carried_by_relaxation_times_at_300_K": {"frequency_THz": {"pure": 5.1}, "free_path_nm": {"pure": 51}}, "mean_scattering_rates_of_phonons_at_300_K_per_ns": {"2 THz": {"by_the_defects": 0.46, "by_their_mass_alone": 0.093, "by_their_bonds_alone": 0.35, "in_the_pure_crystal": 35}, "3 THz": {"by_the_defects": 2.7, "by_their_mass_alone": 0.58, "by_their_bonds_alone": 1.9, "in_the_pure_crystal": 80}, "4 THz": {"by_the_defects": 11, "by_their_mass_alone": 2.5, "by_their_bonds_alone": 6.4, "in_the_pure_crystal": 140}, "6 THz": {"by_the_defects": 110, "by_their_mass_alone": 43, "by_their_bonds_alone": 54, "in_the_pure_crystal": 280}, "8 THz": {"by_the_defects": 120, "by_their_mass_alone": 71, "by_their_bonds_alone": 91, "in_the_pure_crystal": 380}, "12 THz": {"by_the_defects": 140, "by_their_mass_alone": 32, "by_their_bonds_alone": 130, "in_the_pure_crystal": 380}}}, "lowest_resonance": {"frequency_THz": 10}, "the_guest's_neighbours": [{"to": "3 O", "distance_Å": 1.81, "stretching_constant_eV_per_Å2": 10.6}, {"to": "3 O", "distance_Å": 1.91, "stretching_constant_eV_per_Å2": 5.8}], "Al's_neighbours_in_the_pure_crystal": [{"to": "3 O", "distance_Å": 1.85, "stretching_constant_eV_per_Å2": 6.4}, {"to": "3 O", "distance_Å": 1.97, "stretching_constant_eV_per_Å2": 1.4}], "principal_stiffnesses_against_moving_that_atom_alone_eV_per_Å2": {"Fe": [33.4, 35.3, 35.3], "Al in the pure crystal": [19.9, 22.7, 22.7]}}, "PBEsol": {"mean_conductivity_at_300_K_without_free_carriers_W_per_m_K": {"pure": 35.9, "1e17 per cm³": 35.9, "1e18 per cm³": 35.8, "1e19 per cm³": 35.2, "1e20 per cm³": 30.7, "1e21 per cm³": 18.7}, "defects_per_cm3_that_lower_it_by": {"a tenth": 6.1e+19, "half": "over 1e21"}, "with_1e20_defects_per_cm3": {"fall_at_300_K_percent": 15, "added_thermal_resistivity_at_300_K_m_K_per_kW": 4.8, "conductivity_at_300_K_with_part_of_the_scattering_W_per_m_K": {"the change of mass alone": 33.3, "the change of the bonds alone": 32.3}, "other_conductivities_W_per_m_K": {"across c, at 300 K": {"pure": 36.1, "with_defects": 30.9}, "along c, at 300 K": {"pure": 35.5, "with_defects": 30.2}, "at 200 K": {"pure": 69.5, "with_defects": 53.7}, "at 400 K": {"pure": 24.7, "with_defects": 22.1}, "at 600 K": {"pure": 15.6, "with_defects": 14.6}, "with boundaries that limit free paths to 20 nm, at 300 K": {"pure": 12.7, "with_defects": 11.0}, "with boundaries that limit free paths to 100 nm, at 300 K": {"pure": 21.2, "with_defects": 17.6}, "with boundaries that limit free paths to 1000 nm, at 300 K": {"pure": 29.9, "with_defects": 25.0}}, "below_which_half_of_the_heat_is_carried_by_relaxation_times_at_300_K": {"frequency_THz": {"pure": 5.0}, "free_path_nm": {"pure": 49}}, "mean_scattering_rates_of_phonons_at_300_K_per_ns": {"2 THz": {"by_the_defects": 0.46, "by_their_mass_alone": 0.1, "by_their_bonds_alone": 0.33, "in_the_pure_crystal": 36}, "3 THz": {"by_the_defects": 2.7, "by_their_mass_alone": 0.64, "by_their_bonds_alone": 1.7, "in_the_pure_crystal": 81}, "4 THz": {"by_the_defects": 11, "by_their_mass_alone": 2.9, "by_their_bonds_alone": 6.1, "in_the_pure_crystal": 140}, "6 THz": {"by_the_defects": 130, "by_their_mass_alone": 49, "by_their_bonds_alone": 64, "in_the_pure_crystal": 280}, "8 THz": {"by_the_defects": 120, "by_their_mass_alone": 66, "by_their_bonds_alone": 91, "in_the_pure_crystal": 360}, "12 THz": {"by_the_defects": 130, "by_their_mass_alone": 30, "by_their_bonds_alone": 130, "in_the_pure_crystal": 380}}}, "lowest_resonance": {"frequency_THz": 10}, "the_guest's_neighbours": [{"to": "3 O", "distance_Å": 1.81, "stretching_constant_eV_per_Å2": 10.6}, {"to": "3 O", "distance_Å": 1.92, "stretching_constant_eV_per_Å2": 5.5}], "Al's_neighbours_in_the_pure_crystal": [{"to": "3 O", "distance_Å": 1.86, "stretching_constant_eV_per_Å2": 6.4}, {"to": "3 O", "distance_Å": 1.97, "stretching_constant_eV_per_Å2": 1.6}], "principal_stiffnesses_against_moving_that_atom_alone_eV_per_Å2": {"Fe": [31.0, 34.4, 34.4], "Al in the pure crystal": [19.0, 21.7, 21.7]}}}, "agreement": "At 300 K, 1e20 of these defects per cm³ lower the mean conductivity by 15% in r²SCAN, 14% in HSE06 and 15% in PBEsol. So the methods agree closely on the added resistivity, whose largest value is 1.07 times the smallest. Beside that of the Al that it replaces, the guest's mean stiffness is 57% higher in r²SCAN, 59% higher in HSE06 and 60% higher in PBEsol. In every method the changes of mass and of the bonds scatter about equally. The lowest resonance is at 10 THz in r²SCAN, 10 THz in HSE06 and 10 THz in PBEsol.", "structure": {"host": {"cell_in_Å": {"r²SCAN": {"a": 4.754, "c": 12.98}, "HSE06": {"a": 4.751, "c": 12.973}, "PBEsol": {"a": 4.773, "c": 13.008}}, "sites_in_r²SCAN": [["Al", "12c", 0.0, 0.0, 0.1482], ["O", "18e", 0.3063, 0.0, 0.25]], "starting_structure": "a measured one from the Crystallography Open Database"}, "the_guest's_place_in_r²SCAN_as_fractions_of_the_cell": [0.0, 0.0, 0.154], "nearby_atoms_in_r²SCAN_in_Å_from_the_guest_with_x_along_a_and_y_in_the_plane_of_a_and_b": [["Fe", 0.0, 0.0, 0.0], ["O", 0.86, 1.34, -0.87], ["O", -1.59, 0.07, -0.87], ["O", 0.73, -1.42, -0.87], ["O", 1.45, 0.03, 1.26], ["O", -0.75, 1.24, 1.26], ["O", -0.7, -1.26, 1.26], ["Al", 0.0, 0.0, 2.67], ["Al", -2.42, 1.4, 0.41], ["Al", 0.0, -2.8, 0.41], ["Al", 2.43, 1.4, 0.41]]}, "notes": {"on all the methods": ["These values are for this defect alone, spread at random, with no clusters or precipitates. The higher concentrations may be far more than the crystal can dissolve.", "A charged defect comes with free carriers or with other defects that balance its charge, and their own scattering is left out, as is any heat that carriers conduct. For a shallow dopant, the free carriers can scatter more than the dopant does.", "The charge's pull on the ions is included only within the supercell. In 16 tests in r²SCAN, carrying it on to 11 Å by Coulomb's law typically raised the added resistivity by about 10% (from −4 to +21%), so it's probably a little low here, unless other charges screen that pull. The rates at the lowest frequencies typically rose by half, and at most nearly threefold, while some others fell. In 56 more tests it moved the lowest resonance by over 10% in about a tenth, and at most by a factor of two.", "Scattering by the defect's spin, or by its hopping between equivalent distortions, is left out.", "Spin–orbit coupling is left out.", "In r²SCAN, the added resistivity at 1e20 per cm³ changes by 0.3% without the finest mesh of wavevectors, by relaxation times, and by 15% if the second neighbours' own force constants come from the strain alone. So the change in the bonds reaches far, and some of it probably lies beyond the atoms that were moved.", "One of the pure crystal's shear moduli can be found from its long waves in two ways, which elasticity requires to agree. As speeds of sound, they differ by 7% in r²SCAN, probably from errors in the supercell's most distant force constants. ", "The pure crystal's own force constants and scattering rates were calculated once beforehand, in 304 core-hours, which the runs below leave out.", "VASP prints its BRMIX warning once in a charged cell's first, rough run, since that starts from neutral atoms' density. That one is harmless."]}, "run_times": ["r²SCAN relaxation in VASP (80 atoms): 747 s on 16 vCPUs (Intel Xeon).", "r²SCAN force constants in VASP, 2 runs (80 atoms): 1,336 to 2,797 s each on 16 vCPUs (AMD EPYC, Intel Xeon).", "the change in the force constants, and the supercell's stability, 4 runs: 2 to 3 s each on 4 vCPUs (AMD EPYC).", "r²SCAN relaxation in VASP (160 atoms): 1,555 s on 32 vCPUs (AMD EPYC).", "r²SCAN force constants in VASP, 3 runs (160 atoms): 1,568 to 2,033 s each on 32 vCPUs (AMD EPYC).", "the T-matrix, and the Boltzmann equation in phono3py, 3 runs: 170 to 311 s each on 16 vCPUs (Intel Xeon).", "the scattering's phase shifts, for any resonances, 3 runs: 71 to 85 s each on 16 vCPUs (AMD EPYC).", "HSE06 relaxation in VASP (80 atoms): 1,364 s on 16 vCPUs (AMD EPYC).", "HSE06 single point, with the orbitals' phases, in VASP (80 atoms): 727 s on 16 vCPUs (AMD EPYC).", "HSE06 force constants in VASP, 3 runs (80 atoms): 2,369 to 3,936 s each on 16 vCPUs (AMD EPYC).", "PBEsol relaxation in VASP (80 atoms): 146 s on 16 vCPUs (Intel Xeon).", "PBEsol force constants in VASP (80 atoms): 1,405 s on 16 vCPUs (Intel Xeon)."]}